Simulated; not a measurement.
{"material": "amorphous SiO₂/largely crystalline HfO₂ with an oxide layer of 75% Ti and 25% Tc", "family": "dipole layers between amorphous silica and largely crystalline hafnia", "design": {"dopant": "Tc", "codopant": "Ti", "share": 75}, "added_cations_1e14_per_cm2": {"Tc": 1.81, "Ti": 5.44}, "method": "Learned potentials made this structure. NEP89 quenched the two films, and PET-MAD relaxed them, and then, with every mass set to 25 u, melted the middle of the stack at 5000 K, held it at 3200 K for 4.5 ps, cooled it to 1400 K in 9 ps and then to 100 K, and relaxed it. r²SCAN at 500 eV (PAW, Γ point, dipole correction) then relaxed it for up to 12 steps, towards 0.12 eV/Å. Atoms tagged 0 stayed where the potentials put them, and those tagged 2 moved as one body. The undoped stacks' and crystalline oxides' values were calculated beforehand in the DFT code, with the same PAW files. A threshold shift is the vacuum step of a blank, which is the same stack with a layer of HfO₂, less this stack's. In trials with Tc alone, no chain of bonds joined the silica to the hafnia in 8 of 11 cells. The shift of such a cell is that of two separate faces with the oxide between them, and not of a bonded gate stack.", "check_against_measurements": "This method missed its check: for six elements, differences between mean shifts were 0.32 V off, where 0.25 was allowed and predicting no change gives 0.44. That supports a large change's direction, and not its size. The other quantities are unchecked. No measured shift was compared for Tc. Measured with Ti alone, in other stacks: about +0.25 V for 1 nm of its oxide (Maeng et al., Applied Physics Letters 96, 082905, 2010).", "limits": "There is no silicon channel, gate metal or fixed charge, and the layer was put at the interface by hand. The potentials have no explicit long-range electrostatics. PET-MAD's energies favour large dipoles more than r²SCAN's do, so it probably exaggerates differences between layers. The slab's free faces can set its gap. The melt's height is fixed by an assumed volume for each oxide, which the added thickness mostly repeats.", "note": "This is one small glass. Its step scatters from glass to glass by 0.6 to 1.2 V, depending on the layer, so only the mean of many is a prediction. A state's shares are as the DFT code divides it among the atoms, and another division would give other shares.", "zero_of_the_shifts": "The blank only adds HfO₂ to HfO₂, which should shift nothing, yet its vacuum step lies 0.26 ± 0.05 V from that of the stack with no layer, for an unknown cause. So the zero of these shifts is unsure by about that much, and those from the blank were mostly more negative than the measured ones.", "threshold_shift_of_all_cells_V": {"mean": -0.349, "standard_error": 0.079, "cells": 114, "mean_from_the_stack_with_no_layer": -0.101}, "r2SCAN": {"vacuum_step_hafnia_less_silica_eV": -1.198, "slab_gap_eV": 1.419, "highest_filled_state_shares": {"Si": 0.0, "O": 0.95, "Hf": 0.04, "Ti": 0.0, "Tc": 0.0}, "lowest_empty_state_shares": {"Si": 0.01, "O": 0.48, "Hf": 0.0, "Ti": 0.03, "Tc": 0.48}, "threshold_shift_V": -0.777, "largest_force_left_eV_per_angstrom": 0.094, "dopants": {"Tc": {"effective_coordination_number": 3.91, "oxygen_bond_angstrom": 1.709, "share_of_its_oxygens_on_Si": 0.12, "share_of_its_oxygens_on_Hf": 0.25}, "Ti": {"effective_coordination_number": 4.08, "oxygen_bond_angstrom": 1.854, "share_of_its_oxygens_on_Si": 0.08, "share_of_its_oxygens_on_Hf": 0.79}}, "Si_O_Si_bridges": 46, "oxygens_on_one_Si": 4, "O_O_bonds": 0}, "structure_from_the_learned_potentials": {"cell_angstrom": [10.5, 10.5, 30.0], "elements": "Si Si O O O Si O Si Si O O Si O O Si O O O O O O Si O O Si Si Si Si O O O Si O O O O Si O Si O O O O O Si O O O Si O O Si O Si O O Si O O O Si O Si O O O O O Si O Si O O O O Hf O Hf O Hf O O Hf O Hf Hf O O Hf O O O Hf O Hf O Hf O O O Hf O Hf O Hf Hf O Hf O O O O O O O O O O O O Hf O O O O Hf Hf O O Hf O O O Hf Hf Hf O Hf O O Hf O O O Ti Tc O Ti O O Ti Ti O O O O O O Ti O O O O Tc O O Ti O O O O", "tags": "011011000100011110110110101111011001110111111100100100111010000011000100212111112222122221121212211111221112212111212121221212121222212221112211111111111111111111111111111", "positions_angstrom": [[5.265, 9.789, 6.322], [7.518, 5.788, 9.375], [1.212, 6.35, 13.353], [4.364, 3.748, 6.727], [8.523, 5.176, 10.507], [1.442, 5.009, 12.481], [2.082, 4.79, 7.378], [4.171, 7.804, 8.336], [0.012, 1.104, 7.049], [3.764, 10.156, 12.042], [4.382, 6.175, 8.055], [0.307, 8.926, 6.058], [2.952, 1.602, 7.532], [9.266, 1.81, 12.853], [9.079, 9.02, 11.272], [8.456, 7.718, 15.133], [6.65, 6.229, 12.871], [5.263, 8.869, 7.7], [9.796, 2.793, 10.685], [8.905, 0.137, 10.965], [6.665, 4.502, 8.848], [3.739, 8.634, 11.439], [1.795, 2.939, 9.261], [0.81, 10.486, 6.161], [0.414, 2.076, 13.082], [8.231, 9.89, 6.295], [1.113, 7.973, 13.028], [6.511, 7.389, 11.751], [3.724, 2.253, 12.255], [3.28, 2.79, 16.003], [0.596, 0.721, 8.548], [5.757, 5.606, 14.095], [0.933, 3.599, 13.124], [3.448, 6.298, 5.687], [4.139, 8.991, 5.396], [7.671, 8.507, 11.897], [2.926, 0.976, 11.672], [7.285, 2.29, 10.611], [2.056, 1.378, 8.866], [2.319, 8.085, 11.937], [9.342, 8.275, 9.864], [7.642, 10.472, 15.404], [6.573, 6.815, 10.218], [2.995, 4.81, 12.073], [9.918, 4.387, 10.366], [5.072, 4.248, 13.52], [1.498, 8.148, 5.267], [10.365, 4.466, 8.854], [8.705, 1.722, 11.248], [6.758, 9.815, 5.636], [2.825, 8.132, 7.477], [6.162, 3.223, 9.777], [8.307, 6.558, 8.147], [2.994, 7.885, 5.87], [3.891, 8.275, 9.855], [2.868, 0.732, 10.062], [4.247, 3.788, 12.198], [8.932, 0.849, 6.686], [10.269, 8.556, 12.263], [9.318, 9.075, 5.369], [3.603, 5.219, 6.947], [0.397, 2.699, 6.939], [4.455, 2.186, 7.334], [5.073, 0.924, 6.497], [5.206, 3.883, 10.901], [0.533, 5.187, 11.176], [5.297, 2.321, 8.733], [10.45, 8.149, 7.476], [1.056, 3.74, 8.048], [5.06, 7.988, 12.082], [9.045, 8.014, 8.306], [8.076, 9.159, 7.728], [2.092, 5.626, 24.673], [0.154, 2.935, 19.941], [9.087, 5.626, 24.67], [7.549, 6.819, 20.736], [7.908, 0.258, 18.404], [5.099, 5.277, 19.393], [1.058, 2.308, 17.757], [7.428, 10.358, 20.392], [9.08, 2.817, 24.729], [2.086, 0.376, 24.679], [0.338, 1.668, 24.307], [0.342, 0.414, 22.724], [2.168, 3.008, 19.441], [9.094, 9.505, 23.21], [9.092, 0.377, 24.681], [0.338, 3.14, 22.921], [3.839, 6.916, 24.306], [0.813, 5.128, 18.533], [3.587, 1.54, 18.929], [5.589, 8.066, 24.733], [9.57, 1.677, 18.299], [5.585, 0.376, 24.666], [4.051, 0.703, 20.676], [7.347, 0.409, 22.723], [2.09, 4.254, 23.202], [2.026, 4.376, 21.042], [5.717, 5.598, 17.422], [2.423, 9.487, 20.941], [7.336, 3.24, 20.349], [4.055, 7.07, 18.827], [9.085, 4.251, 23.204], [7.325, 5.662, 22.723], [0.309, 5.37, 20.594], [4.696, 2.461, 17.384], [9.042, 2.209, 16.364], [5.582, 4.256, 23.206], [2.092, 2.818, 24.73], [5.981, 3.386, 18.73], [2.089, 8.068, 24.732], [8.888, 5.349, 16.871], [1.751, 7.05, 20.651], [5.388, 0.614, 17.134], [7.344, 8.386, 22.921], [5.989, 1.419, 20.54], [5.584, 5.624, 24.684], [9.216, 9.573, 21.17], [3.827, 0.407, 22.718], [3.592, 4.116, 18.613], [5.59, 9.498, 23.202], [5.582, 2.816, 24.73], [7.023, 5.22, 15.125], [3.84, 8.383, 22.913], [9.495, 5.387, 14.006], [3.834, 1.667, 24.299], [3.71, 7.775, 20.65], [3.836, 3.13, 22.905], [7.23, 5.406, 19.44], [7.338, 6.916, 24.308], [0.342, 8.386, 22.911], [0.344, 5.664, 22.719], [7.332, 3.136, 22.911], [0.477, 8.653, 20.131], [0.342, 6.92, 24.301], [2.091, 9.504, 23.204], [3.844, 5.66, 22.722], [1.427, 9.041, 16.408], [6.322, 3.106, 16.313], [5.649, 4.128, 21.125], [7.335, 1.67, 24.302], [9.094, 8.066, 24.733], [2.145, 1.682, 21.026], [8.693, 1.604, 20.574], [4.682, 7.23, 16.78], [8.633, 6.059, 15.267], [9.642, 7.043, 20.391], [0.208, 1.389, 20.967], [6.045, 8.408, 16.906], [0.782, 4.108, 15.845], [9.279, 0.812, 15.374], [7.108, 4.261, 17.351], [0.28, 0.311, 19.555], [4.851, 6.572, 14.959], [3.224, 8.211, 16.49], [2.372, 0.28, 16.366], [10.19, 10.441, 16.628], [1.37, 1.14, 12.149], [6.781, 10.079, 16.958], [2.761, 5.693, 16.646], [0.542, 1.506, 14.59], [0.357, 6.864, 16.115], [1.203, 8.783, 14.398], [1.113, 5.458, 16.809], [8.989, 4.469, 21.157], [8.38, 3.279, 18.535], [1.758, 1.89, 16.099], [7.281, 8.466, 19.782], [5.166, 9.503, 20.973], [0.876, 8.462, 18.273], [5.442, 6.758, 20.928]]}, "structure_after_r2SCAN": {"cell_angstrom": [10.5, 10.5, 30.0], "elements": "Si Si O O O Si O Si Si O O Si O O Si O O O O O O Si O O Si Si Si Si O O O Si O O O O Si O Si O O O O O Si O O O Si O O Si O Si O O Si O O O Si O Si O O O O O Si O Si O O O O Hf O Hf O Hf O O Hf O Hf Hf O O Hf O O O Hf O Hf O Hf O O O Hf O Hf O Hf Hf O Hf O O O O O O O O O O O O Hf O O O O Hf Hf O O Hf O O O Hf Hf Hf O Hf O O Hf O O O Ti Tc O Ti O O Ti Ti O O O O O O Ti O O O O Tc O O Ti O O O O", "tags": "011011000100011110110110101111011001110111111100100100111010000011000100212111112222122221121212211111221112212111212121221212121222212221112211111111111111111111111111111", "positions_angstrom": [[5.265, 9.789, 6.322], [7.526, 5.774, 9.37], [1.081, 6.137, 13.339], [4.364, 3.748, 6.727], [8.505, 5.11, 10.493], [1.387, 4.762, 12.549], [2.082, 4.79, 7.378], [4.171, 7.804, 8.336], [0.012, 1.104, 7.049], [3.69, 10.026, 12.036], [4.382, 6.175, 8.055], [0.307, 8.926, 6.058], [2.952, 1.602, 7.532], [9.308, 1.85, 12.746], [9.057, 8.918, 11.32], [8.688, 7.059, 15.131], [6.585, 6.064, 12.838], [5.263, 8.869, 7.7], [9.664, 2.606, 10.397], [8.803, 0.03, 11.046], [6.665, 4.502, 8.848], [3.696, 8.498, 11.472], [1.804, 2.937, 9.261], [0.81, 10.486, 6.161], [0.417, 1.866, 13.157], [8.231, 9.89, 6.295], [1.061, 7.766, 13.078], [6.487, 7.28, 11.774], [3.694, 2.133, 12.16], [3.35, 2.203, 16.102], [0.596, 0.721, 8.548], [5.749, 5.345, 14.04], [1.1, 3.328, 13.279], [3.448, 6.298, 5.687], [4.139, 8.991, 5.396], [7.684, 8.347, 11.974], [2.88, 0.848, 11.64], [7.2, 2.246, 10.666], [2.056, 1.378, 8.866], [2.314, 7.902, 12.034], [9.329, 8.242, 9.876], [7.83, 9.781, 15.517], [6.573, 6.786, 10.216], [2.922, 4.698, 12.038], [9.835, 4.216, 10.316], [4.974, 4.053, 13.47], [1.498, 8.148, 5.267], [10.365, 4.466, 8.854], [8.656, 1.64, 11.213], [6.758, 9.815, 5.636], [2.825, 8.132, 7.477], [6.149, 3.22, 9.78], [8.307, 6.558, 8.147], [2.994, 7.885, 5.87], [3.852, 8.203, 9.871], [2.846, 0.661, 10.03], [4.171, 3.674, 12.123], [8.932, 0.849, 6.686], [10.273, 8.471, 12.3], [9.318, 9.075, 5.369], [3.603, 5.219, 6.947], [0.397, 2.699, 6.939], [4.455, 2.186, 7.334], [5.073, 0.924, 6.497], [5.141, 3.882, 10.854], [0.402, 4.816, 11.307], [5.297, 2.321, 8.733], [10.45, 8.149, 7.476], [1.056, 3.74, 8.048], [5.041, 7.888, 12.102], [9.045, 8.014, 8.306], [8.076, 9.159, 7.728], [2.172, 4.93, 24.796], [0.251, 2.265, 20.046], [9.168, 4.93, 24.793], [7.633, 6.145, 20.88], [8.012, -0.396, 18.538], [5.175, 4.626, 19.522], [1.169, 1.685, 17.852], [7.516, 9.678, 20.522], [9.161, 2.121, 24.852], [2.167, -0.32, 24.802], [0.419, 0.972, 24.43], [0.423, -0.282, 22.846], [2.275, 2.342, 19.548], [9.174, 8.809, 23.333], [9.173, -0.319, 24.804], [0.418, 2.444, 23.044], [3.92, 6.22, 24.428], [1.014, 4.516, 18.651], [3.703, 0.885, 19.034], [5.669, 7.37, 24.855], [9.685, 1.025, 18.431], [5.665, -0.321, 24.789], [4.123, 0.03, 20.797], [7.428, -0.287, 22.846], [2.171, 3.557, 23.325], [2.11, 3.689, 21.159], [5.83, 5.015, 17.564], [2.485, 8.809, 21.08], [7.419, 2.556, 20.508], [4.118, 6.412, 18.967], [9.165, 3.555, 23.326], [7.406, 4.966, 22.846], [0.397, 4.697, 20.719], [4.79, 1.848, 17.459], [9.06, 1.594, 16.511], [5.663, 3.56, 23.329], [2.172, 2.122, 24.853], [6.056, 2.716, 18.867], [2.17, 7.372, 24.854], [8.822, 4.811, 16.932], [1.818, 6.38, 20.778], [5.528, 0.039, 17.157], [7.424, 7.69, 23.043], [6.073, 0.73, 20.67], [5.665, 4.928, 24.807], [9.302, 8.884, 21.289], [3.908, -0.289, 22.841], [3.688, 3.46, 18.714], [5.671, 8.801, 23.325], [5.662, 2.12, 24.853], [7.045, 4.685, 14.876], [3.921, 7.686, 23.036], [9.668, 4.661, 14.241], [3.915, 0.97, 24.422], [3.791, 7.102, 20.803], [3.917, 2.434, 23.028], [7.303, 4.731, 19.578], [7.419, 6.219, 24.43], [0.423, 7.69, 23.033], [0.424, 4.967, 22.841], [7.412, 2.44, 23.034], [0.547, 7.985, 20.264], [0.423, 6.224, 24.424], [2.172, 8.808, 23.327], [3.924, 4.963, 22.844], [1.518, 8.468, 16.544], [6.394, 2.615, 16.426], [5.727, 3.453, 21.248], [7.415, 0.974, 24.424], [9.175, 7.37, 24.856], [2.242, 1.016, 21.144], [8.787, 0.929, 20.716], [4.776, 6.655, 16.969], [8.616, 5.396, 15.299], [9.719, 6.353, 20.496], [0.303, 0.732, 21.106], [6.159, 7.821, 17.121], [0.887, 3.539, 16.021], [9.403, 0.221, 15.53], [7.203, 3.624, 17.596], [0.367, -0.34, 19.697], [4.981, 6.229, 15.093], [3.295, 7.639, 16.708], [2.466, -0.288, 16.375], [10.346, 9.945, 16.824], [1.334, 0.974, 12.14], [6.913, 9.477, 17.066], [3.037, 5.019, 16.7], [0.496, 1.119, 14.604], [0.641, 6.282, 16.312], [1.126, 8.432, 14.53], [1.387, 4.862, 16.944], [9.076, 3.781, 21.287], [8.481, 2.625, 18.707], [1.822, 1.318, 16.159], [7.359, 7.789, 19.934], [5.218, 8.816, 21.087], [0.923, 7.884, 18.4], [5.515, 6.075, 21.063]]}, "run_times": ["melt and quench of 2 cells with the learned potential PET-MAD, 64 runs (171 atoms): 2,274 to 5,690 s each on 4 vCPUs (AMD EPYC, Intel Xeon).", "r²SCAN relaxation, 128 runs (171 atoms): 137 to 883 s each on 16 vCPUs (AMD EPYC, Intel Xeon).", "HSE06 single point, 3 runs (171 atoms): 1,009 to 1,162 s each on 16 vCPUs (AMD EPYC)."]}